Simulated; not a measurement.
{"formula": "La8SnBi5", "space_group": "I-4", "property": "orbital make-up of the electronic states", "method": {"name": "r²SCAN+rVV10, with Löwdin's projections of the states", "program": "our DFT code", "known_error": "In our tests on 61 crystals, our DFT code and VASP agreed within 0.05 eV on a centre and 1 point on a share nine times in ten, but another choice of orbitals often changes a share by 10 to 60% of itself, and typically moves a centre by 0.1 eV, or by 0.3 for an early metal's d and 0.7 for a metal's p."}, "notes": ["Our DFT code projects the states on free atoms' orbitals, made orthogonal by Löwdin's method, and our own script averages over energy, so counts and shares are approximate.", "A shell's centre is the mean energy of the middle 80% of its filled states, over all its element's atoms, and its marks are the means around their 10% and 90% points. Its count includes its share of the bonds, so a formally empty shell has one too.", "Energies are from the Fermi level, and states are counted down to −12 eV, or −17 for La 5d, Sn 5s, Sn 5p, Bi 6s and Bi 6p. A shell may have gaps between its marks, so its centre is a mean and needn't be a level. Weight in a distant band can pull a mark far out, and the centre too.", "Densities of states are of both spins, and are converged to about 5%, except beside narrow peaks and in dips. Those at the Fermi level are averaged over about 0.1 eV, so beside a steep edge they take in its tail.", "The rest of the states lies in shells that aren't named, such as most elements' outer s, or in no orbital, as between the atoms. Most metals' empty p shells aren't projected on, so their neighbours' counts and shares take in part of that weight.", "The d shell of La is wide enough to take in part of the neighbours' states, so its weight in the filled states and at the Fermi level can be too high.", "The f shell of La is empty in the free atom, so its count is mixed in from other states, and its weight in the filled states and at the Fermi level depends much on the projection.", "These states are calculated without spin–orbit coupling, which would split Bi 6p and Sn 5p."], "caution": "The crystal's structure or ground state is in some doubt; see the notes after the results.", "structure": {"cell": {"a": 9.84, "c": 9.865}, "sites": [["La", "8g", 0.0693, 0.178, 0.3015], ["La", "8g", 0.0704, 0.3155, 0.9465], ["Sn", "2a", 0, 0, 0], ["Bi", "2c", 0, 0.5, 0.25], ["Bi", "8g", 0.1234, 0.2509, 0.6237]], "relaxed_in": "r²SCAN+rVV10", "starting_structure": "a calculated one from the Alexandria database"}, "values": {"filled_shells": {"La 5d": {"electrons_per_atom": 2.1, "centre_eV": -1.98, "lower_mark_eV": null, "upper_mark_eV": -0.3}, "La 4f": {"electrons_per_atom": 0.1, "centre_eV": -1.55, "lower_mark_eV": -3.7, "upper_mark_eV": -0.2}, "Sn 5s": {"electrons_per_atom": 1.3, "centre_eV": -7.05, "lower_mark_eV": -7.1, "upper_mark_eV": -6.4}, "Sn 5p": {"electrons_per_atom": 3.0, "centre_eV": -1.6, "lower_mark_eV": -2.9, "upper_mark_eV": -1.1}, "Bi 6s": {"electrons_per_atom": 1.6, "centre_eV": -10.91, "lower_mark_eV": -11.1, "upper_mark_eV": -10.8}, "Bi 6p": {"electrons_per_atom": 3.6, "centre_eV": -2.49, "lower_mark_eV": -3.5, "upper_mark_eV": -1.6}}, "states_at_the_fermi_level_per_eV_per_atom": 0.66, "mean_states_per_eV_per_atom_in_ranges_from_the_fermi_level": {"−1.5 to 0 eV": 0.47, "−0.3 to 0 eV": 0.62, "0 to 0.3 eV": 0.86, "0 to 1.5 eV": 1.46}, "shares_at_the_fermi_level_percent": {"La 5d": 79, "La 4f": 7, "Bi 6p": 6, "Sn 5p": 2, "the rest": 6}, "states_at_the_fermi_level_per_eV_per_atom_of_its_element": {"La 5d": 0.92, "La 4f": 0.084, "Sn 5s": 0.007, "Sn 5p": 0.16, "Bi 6s": 0.007, "Bi 6p": 0.1}}, "ground_state": {"method": "r²SCAN+rVV10", "program": "our DFT code", "energy_above_hull_meV_per_atom": 11, "magnetic_order": "ferromagnetic"}, "notes_on_the_results": {"notes": ["Part of La 5d lies far down, among the s bands, which pull its lower mark down to −6.1 eV, so that isn't given as a value.", "Within 1.5 eV of the Fermi level the density of states, per eV and atom and averaged over about 0.1 eV, is highest (4.83) at the upper end of that range. Within 1.5 eV of the Fermi level it is lowest (0.028) at −0.80 eV.", "The remaining notes are on the crystal's structure and ground state.", "DFT often gives a metal weak moments that the real one lacks, so this one's may not be real."]}, "run_times": {"this_property": ["Our DFT code, r²SCAN+rVV10 single point with density of states, 2 runs (14 atoms, 5×5×5 k-mesh, 10×10×10 k-mesh for the density of states, spin-polarised): 4.8 to 6.5 min each on 16 vCPUs (AMD EPYC)."]}}